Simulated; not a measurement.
{"formula": "Y2Pd4ZnGa3", "space_group": "P-4m2", "property": "optical response and colour of a metal", "method": {"name": "r²SCAN", "program": "dft", "known_error": "In our tests on 21 metals, its reflectance near 633 nm missed the measured one by 4 percentage points in the median, but by 19 to 28 in copper, TiN and AuAl₂, and in an earlier test by 38 in VN."}, "notes": ["The spectrum is that of independent particles, without local fields or spin–orbit coupling. The free electrons' damping isn't calculated, but taken as 0.1 eV. The transitions between bands are smeared by 0.1 eV, and their lifetimes, which would smooth peaks and dips, are left out.", "A reflectance is a flat surface's at normal incidence, and the colour is that of its mirror reflection in daylight. They and ε are means over polarisations. The film is free-standing and has that mean ε, and the sunlight is AM1.5G. The sphere is far smaller than the wavelength, and a value for a range is a mean over photon energy.", "The lowest plasmon is taken as the first energy at which ε₁ rises through zero with an ε₂ under 2, or under 5 if that zero is sharp. The strongest peak of energy loss can lie far higher. Over 8 eV ε₁ often grazes zero, so the plasmon can be many eV wide, and another zero could have counted. Its energy hasn't been tested against measurement."], "structure": {"cell": {"a": 4.056, "c": 11.038}, "sites": [["Y", "2g", 0, 0.5, 0.2563], ["Pd", "1a", 0, 0, 0], ["Pd", "1b", 0.5, 0.5, 0], ["Pd", "2g", 0, 0.5, 0.6426], ["Zn", "1c", 0.5, 0.5, 0.5], ["Ga", "1d", 0, 0, 0.5], ["Ga", "2g", 0, 0.5, 0.8661]], "relaxed_in": "r²SCAN", "starting_structure": "a calculated one from the Alexandria database"}, "values": {"unscreened_plasma_energy_of_free_electrons_eV": 4.78, "least_unscreened_plasma_energy_over_polarisations_eV": 3.9, "polarisation_of_plasmon_and_onset": "across c", "lowest_plasmon_eV": 13.29, "interband_onset_eV": null, "reflectance_percent": {"450 nm": 39, "550 nm": 61, "633 nm": 69, "650 nm": 70}, "permittivity_at_633_nm": {"ε1": -10, "ε2": 10}, "interband_ε2": {"0.5 eV": 93, "0.75 eV": 53, "1 eV": 38, "1.25 eV": 25, "1.5 eV": 16, "2 eV": 9.6, "3 eV": 6.4, "5 eV": 6.8}, "plasmonic_quality_−ε1/ε2_at_633_nm": 1.0, "colour_CIELAB": {"L*": 82, "a*": 0, "b*": 21, "C*": 21}, "sunlight_absorbed_by_an_opaque_piece_percent": 32, "daylight_through_a_10_nm_film_percent": 43, "width_of_hyperbolic_range_eV": 0.0, "absorption_of_a_small_sphere_in_water_um2_per_um3": {"400 to 700 nm": 30, "700 to 1350 nm": 4.1}, "mean_interband_ε2_from_800_to_2500_nm": 40}, "ground_state": {"method": "r²SCAN", "program": "dft", "energy_above_hull_meV_per_atom": 27, "magnetic_order": "none"}, "notes_on_the_results": {"notes": ["The free electrons' plasma energy is 4.78 eV (5.2 across c and 3.9 along c). The plasmon is given for light polarised across c, where the crystal conducts best. That polarisation's ε₁ first rises through zero at 3.34 eV, but with an ε₂ of 7.0 that is too damped to count as a plasmon. The lowest zero that is sharp, or has little loss, is the plasmon at 13.29 eV.", "Up to 8 eV, the mean ε₂ of the transitions between bands has a local peak of 9.9 at 3.8 eV. For light polarised across c, the ε₂ of the transitions between bands is already over 1 at 0.3 eV, the lowest energy that is looked at, so no onset is given. A clear window, in which it stays under 1 just above the plasmon, is looked for only where the plasmon lies under 5 eV.", "At 633 nm, depending on the polarisation, it reflects 67% across c and 71% along c, a contrast of 4 points.", "Between 0.5 and 5 eV, a small sphere of it in water absorbs with its most prominent peak at 2.52 eV, where its cross-section for each volume is 41 μm² per μm³ and ε is −1.9 + 4.3i for the polarisation that absorbs most. By 5 eV that cross-section has risen further, to 69. The sphere's plasmon needs ε₁ near −3.5 and a small ε₂.", "From 2.68 eV to 3.33 eV, ε₁ is negative for one polarisation and positive for another, and that is the widest of several such stretches. But to count as hyperbolic it has to be larger in size than ε₂ in both, and no such range is 0.05 eV wide. Within that stretch it comes nearest at 2.79 eV, where ε is −2.6 + 7.1i across c and 1.5 + 4.1i along c."]}, "run_times": {"this_property": ["r²SCAN single point with independent-particle optics (10 atoms, 324 k-points, 162-point k-mesh for the optics, 160 bands, k·p interpolation between the k-points): 2.8 min on 4 vCPUs (AMD EPYC)."]}}